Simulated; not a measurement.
{"formula": "Mn3CrSe8", "space_group": "R-3m", "property": "magnetocrystalline anisotropy and orbital moments", "method": {"name": "r²SCAN with spin–orbit coupling, in the projected form, by second variation, summed by tetrahedra, without the spins' canting", "program": "dft", "known_error": "On 20 ferromagnetic metals in our tests, given their measured structures and orders, it had the measured easy direction for 16 and the anisotropy constant within a factor of two for 10, but another order can reverse its sign. r²SCAN has no unique form for spins that can tilt. On 60 random magnets with small cells, in the DFT code but with smearing, older PAW data and coarser k-meshes, the spin–orbit part in its multicollinear form, which we trust less, differed from the projected form's by a median of 21%, and had the other sign for 6."}, "notes": ["These values belong to the calculated collinear order, which may well not be the real one, and another order would have others.", "The anisotropy field is 2K/M, the magnetic hardness is √(K/μ₀M²), and the bound on the energy product is for a coercivity as large as that field.", "The anisotropy is for 0 K, and includes the dipolar energy. We haven't tested the orbital moments against measurements.", "An element's sites are numbered as they come in the structure.", "The remaining notes are on the crystal's structure and ground state.", "Without a U, r²SCAN+rVV10 can turn an insulating sulfide or selenide with moments into a metal, as r²SCAN did GaV₄S₈ in our tests, though most such metals had no gap in HSE06 either.", "r²SCAN+rVV10 can give a metal moments that are too large, or that the real one lacks, and can choose the wrong order."], "caution": "The crystal's structure or ground state is in some doubt; see the notes after the results.", "values": {"anisotropy_constant_MJ_per_m3": 0.49, "anisotropy_energy_meV_per_magnetic_atom": 0.2, "easy_axis": "c", "direction_is_clear_of_the_k_point_error": true, "anisotropy_field_T": 2.4, "magnetic_hardness_parameter": 1.53, "bound_on_the_energy_product_kJ_per_m3": 52, "spin_magnetisation_T": 0.51, "orbital_moments_μB": {"spins along c": {"Mn": 0.028, "Cr": -0.008, "Se1": 0.012, "Se2": 0.013}, "spins along a": {"Mn": 0.028, "Cr": -0.008, "Se1": 0.015, "Se2": 0.015}}}, "structure": {"cell": {"a": 7.055, "c": 17.827}, "sites": [["Mn", "9d", 0.5, 0, 0.5], ["Cr", "3b", 0, 0, 0.5], ["Se", "6c", 0, 0, 0.2456], ["Se", "18h", 0.1652, 0.8348, 0.087]], "relaxed_in": "r²SCAN+rVV10", "starting_structure": "a calculated one from the Alexandria database"}, "ground_state": {"method": "r²SCAN+rVV10", "program": "dft", "energy_above_hull_meV_per_atom": 3, "magnetic_order": "ferromagnetic", "kind_of_order_is_decided_in_this_method": false}, "notes_on_the_results": {"notes": ["Spin–orbit coupling is added to the collinear state by second variation. In r²SCAN the spin moments within atomic spheres are Mn 3.24, Cr 2.77, Se1 −0.19, Se2 −0.18 μB. The magnetic atoms are taken to be those of Mn and Cr.", "The easy axis is c. Spins at right angles to it, along a, cost 0.195 meV per magnetic atom more, so K = 0.49 MJ/m³, to within about 0.11 from the k-points and how they are summed.", "In meV per magnetic atom, the energy along a less that along c is made of +0.214 from spin–orbit coupling in second variation with smearing, +0.033 from removing the smearing and −0.051 from the dipolar fields between the atoms (without a sample's shape). Half the change in each element's spin–orbit energy is Mn +0.012, Cr +0.014, Se +0.192. That splits what two elements cause together equally between them, and would add up to the first part if second order were exact.", "Orbital moments are means over a site's atoms, projected on orthogonalised (Löwdin) atomic orbitals, in second variation, and positive where parallel to the atom's spin.", "The dipolar part is summed over the spin density of the run without spin–orbit coupling. It leaves out each atom's field on itself, taking an atom to be all the points that lie nearest to it. With touching spheres as the atoms, it would be −0.050 meV per magnetic atom, in place of −0.051.", "In its projected form, r²SCAN sees the spin density only along the direction that is being tested, so a tilt of the spins away from that direction has no exchange field. Symmetry lets the spins cant when they lie along some of these directions. The projected form leaves out the energy of that canting, which can exceed the whole anisotropy, and reverse its sign.", "The finest k-mesh has 5,292 points. The directions' energies are summed on it by tetrahedra, which have no smearing but converge more slowly with the k-mesh. The density, the spin and orbital moments and the elements' shares have a Gaussian smearing of 0.1 eV. The PAW data and the cutoff, of 528 eV, are the defaults of the DFT code.", "The remaining notes are on the crystal's structure and ground state.", "The magnetic order is undecided, since the lowest states are too close to rank with confidence."]}, "run_times": {"this_property": ["r²SCAN single point (12 atoms, 196 k-points, spin-polarised): 18 s on 8 vCPUs (Intel Xeon).", "NumPy and SciPy, dipolar sum over the spin density: 5 s on 8 vCPUs (Intel Xeon).", "r²SCAN single point with force-theorem magnetic anisotropy, continued from the converged state, 2 runs (12 atoms, 196 k-points, spin-polarised): 2.6 min (1,568-point k-mesh for the non-self-consistent bands) and 5.3 min (5,292-point k-mesh for the non-self-consistent bands) on 8 vCPUs (Intel Xeon).", "Together these used 66 vCPU-minutes."]}}